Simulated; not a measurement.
{"formula": "La3Ir2Ga4", "space_group": "C2/m", "property": "optical response and colour of a metal", "method": {"name": "r²SCAN", "program": "dft", "known_error": "In our tests on 21 metals, its reflectance near 633 nm missed the measured one by 4 percentage points in the median, but by 19 to 28 in copper, TiN and AuAl₂, and in an earlier test by 38 in VN."}, "notes": ["The spectrum is that of independent particles, without local fields or spin–orbit coupling. The free electrons' damping isn't calculated, but taken as 0.1 eV. The transitions between bands are smeared by 0.1 eV, and their lifetimes, which would smooth peaks and dips, are left out.", "A reflectance is a flat surface's at normal incidence, and the colour is that of its mirror reflection in daylight. They and ε are means over polarisations. The film is free-standing and has that mean ε, and the sunlight is AM1.5G. The sphere is far smaller than the wavelength, and a value for a range is a mean over photon energy. The dip is the lowest clear local minimum from 390 to 750 nm, and its place is only rough.", "r²SCAN misplaces the f levels of La, so the transitions from or to them are unreliable.", "The lowest plasmon is taken as the first energy at which ε₁ rises through zero with an ε₂ under 2, or under 5 if that zero is sharp. The strongest peak of energy loss can lie far higher. Over 8 eV ε₁ often grazes zero, so the plasmon can be many eV wide, and another zero could have counted. Its energy hasn't been tested against measurement."], "structure": {"cell": {"a": 11.559, "b": 4.232, "c": 8.752, "beta": 108.22}, "sites": [["La", "2a", 0, 0, 0], ["La", "4i", 0.3173, 0, 0.3557], ["Ir", "4i", 0.389, 0, 0.7295], ["Ga", "4i", 0.029, 0, 0.3626], ["Ga", "4i", 0.2635, 0, 0.9261]], "relaxed_in": "r²SCAN", "starting_structure": "a calculated one from the Alexandria database"}, "values": {"unscreened_plasma_energy_of_free_electrons_eV": 3.36, "least_unscreened_plasma_energy_over_polarisations_eV": 2.61, "polarisation_of_plasmon_and_onset": "in the direction in which the crystal conducts best", "lowest_plasmon_eV": 13.33, "interband_onset_eV": null, "reflectance_percent": {"450 nm": 45, "550 nm": 47, "633 nm": 56, "650 nm": 57}, "permittivity_at_633_nm": {"ε1": -4.6, "ε2": 14}, "dip_in_reflectance": {"wavelength_nm": 480, "reflectance_percent": 44}, "interband_ε2": {"0.5 eV": 66, "0.75 eV": 53, "1 eV": 43, "1.25 eV": 32, "1.5 eV": 25, "2 eV": 13, "3 eV": 14, "5 eV": 8.7}, "plasmonic_quality_−ε1/ε2_at_633_nm": 0.33, "colour_CIELAB": {"L*": 75, "a*": 6, "b*": 4, "C*": 7}, "sunlight_absorbed_by_an_opaque_piece_percent": 41, "daylight_through_a_10_nm_film_percent": 35, "width_of_hyperbolic_range_eV": 0.0, "absorption_of_a_small_sphere_in_water_um2_per_um3": {"400 to 700 nm": 18, "700 to 1350 nm": 5.1}, "mean_interband_ε2_from_800_to_2500_nm": 42}, "ground_state": {"method": "r²SCAN", "program": "dft", "energy_above_hull_meV_per_atom": 42, "magnetic_order": "none"}, "notes_on_the_results": {"notes": ["The free electrons' plasma energy is 3.36 eV (4.2 along b, 3.1 at 28° from c and 2.6 at 47° from a). The plasmon is given for light polarised in the direction in which the crystal conducts best. With the transitions between bands, the lowest plasmon lies at 13.33 eV, where that polarisation's ε₁ rises through zero and ε₂, with the free electrons' part, is 0.67.", "Up to 8 eV, the mean ε₂ of the transitions between bands has a local peak of 14 at 3.0 eV. For light polarised in the direction in which the crystal conducts best, the ε₂ of the transitions between bands is already over 1 at 0.3 eV, the lowest energy that is looked at, so no onset is given. A clear window, in which it stays under 1 just above the plasmon, is looked for only where the plasmon lies under 5 eV.", "At 633 nm, by axis, ε is −7.9 + 15i along b, −6.6 + 12i at 31° from a and 0.73 + 14i at 13° from c. Depending on the polarisation, the reflectance runs from 47 to 62%, a contrast of 15 points.", "The absorption of a small sphere of it in water has no strong, clear peak between 0.5 and 5 eV, but rises to 60 μm² per μm³ by 5 eV. The sphere's plasmon needs ε₁ near −3.5 and a small ε₂.", "From 1.88 eV to 3.35 eV, ε₁ is negative for one polarisation and positive for another, and that is the widest of several such stretches. But to count as hyperbolic it has to be larger in size than ε₂ in both, and no such range is 0.05 eV wide. Within that stretch it comes nearest at 2.26 eV, where ε is −4.8 + 13i along b and 4.4 + 12i at 9° from c."]}, "run_times": {"this_property": ["r²SCAN single point with independent-particle optics (9 atoms, 300 k-points, 165 bands, k·p interpolation between the k-points): 3.1 min on 4 vCPUs (AMD EPYC)."]}}